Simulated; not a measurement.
{"formula": "NiMnPdS4", "space_group": "Imma", "property": "band gap", "method": {"name": "HSE06, without phonons or spin–orbit coupling", "program": "dft", "known_error": "In our tests HSE06 left no gap in two magnets that are measured to have one of about 1 eV or more."}, "notes": ["The calculation keeps the crystal's symmetry, so it could miss a gap that needs orbitals or charges to order, or atoms to pair.", "The remaining notes are on the crystal's structure and ground state.", "Without a U, r²SCAN can turn an insulating sulfide or selenide with moments into a metal, as r²SCAN did GaV₄S₈ in our tests, though most such metals had no gap in HSE06 either.", "r²SCAN can give a metal moments that are too large, or that the real one lacks, and can choose the wrong order."], "values": {"band_gap_eV": 0.0}, "structure": {"cell": {"a": 6.891, "b": 6.976, "c": 9.71}, "sites": [["Ni", "4a", 0, 0, 0], ["Mn", "4c", 0.25, 0.25, 0.25], ["Pd", "4e", 0, 0.25, 0.6257], ["S", "8h", 0, 0.0217, 0.2347], ["S", "8i", 0.2233, 0.25, 0.0103]], "relaxed_in": "r²SCAN", "starting_structure": "a calculated one from the Alexandria database"}, "ground_state": {"method": "r²SCAN", "program": "dft", "energy_above_hull_meV_per_atom": 73, "band_gap_eV": 0.0, "magnetic_order": "ferrimagnetic"}, "notes_on_the_results": {"notes": ["Neither spin has a gap at the Fermi level in HSE06."]}, "run_times": {"this_property": ["HSE06 single point with band energies, 2 runs (14 atoms, 4×4×4 k-mesh, bands at 5 k-points, spin-polarised): 78 to 84 s each on 16 vCPUs (AMD EPYC).", "PBEsol+U single point, 6 runs (14 atoms, 16 k-points, spin-polarised): 10 to 15 s each on 4 vCPUs (AMD EPYC), summing to 77 s.", "PBEsol+U search for the lowest filling of the orbitals (14 atoms, 16 k-points, spin-polarised, light settings): 19 s on 4 vCPUs (AMD EPYC).", "Together these used 50 vCPU-minutes."]}}